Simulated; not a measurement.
{"formula": "Y2Pt", "space_group": "Cmc2_1", "property": "electric field gradients and quadrupole couplings", "method": {"name": "r²SCAN", "program": "dft", "known_error": "These runs use the DFT code's usual PAW data, as the ground state did."}, "notes": ["The gradients are for atoms at rest. Vzz is the tensor's principal value of largest size. A site's number counts its element's sites in the structure's order.", "Spin–orbit coupling is left out, which can move the gradients at and beside Pt. In our tests it moved some heavy elements' by next to nothing, and Bi's in Bi₂Se₃ by over half.", "We haven't compared a gradient at Pt with measurement, so the known error doesn't cover it.", "The gradients are those of the magnetic state, whose order, uneven filling of the orbitals or slight distortion can give a site a gradient or an asymmetry that the structure's symmetry forbids. Where it makes a site's atoms differ, the largest is given."], "caution": "Some of these results are doubtful; see the notes after them.", "values": {"sites": {"Y1": {"Vzz_1e21_V_per_m2": 9.31, "asymmetry": 0.19}, "Y2": {"Vzz_1e21_V_per_m2": 5.66, "asymmetry": 0.79}, "Pt": {"Vzz_1e21_V_per_m2": -15.1, "asymmetry": 0.33, "Vzz_axis": "at 47° to its shortest bond (to Y)"}}}, "structure": {"cell": {"a": 3.731, "b": 12.473, "c": 6.764}, "sites": [["Y", "4a", 0, 0.0194, 0], ["Y", "4a", 0, 0.2858, 0.1748], ["Pt", "4a", 0, 0.3825, 0.7756]], "relaxed_in": "r²SCAN", "starting_structure": "a calculated one from the Alexandria database"}, "ground_state": {"method": "r²SCAN", "program": "dft", "energy_above_hull_meV_per_atom": 53, "magnetic_order": "antiferromagnetic"}, "notes_on_the_results": {"notes": ["By Löwdin's projections in the DFT code, Pt's d orbitals hold 9.01 electrons, and dxy + dx²−y² − (dxz + dyz)/2 − dz² is +0.02, with z along the axis of Vzz. These counts move charge from anions to cations, so they compare only between sites with like neighbours, and to about 0.03 electron. A positive imbalance makes Vzz more positive, but uneven p orbitals, which aren't counted, often outweigh it.", "The gradient at Pt is what is left of large parts that cancel.", "At Y1 and Y2, a coarser mesh of k-points may change the gradient by up to a quarter, or by 0.04 × 10²¹ V/m² where it is small.", "The remaining notes are on the crystal's structure and ground state.", "The crystal lies 53 meV per atom above another structure of this formula, one from the Materials Project in space group Pnma.", "Only some starts reach its moments, and DFT often gives such a metal moments that the real one lacks, so this one's may not be real."]}, "run_times": {"this_property": ["r²SCAN single point with electric field gradients (6 atoms, 2,700 k-points, spin-polarised): 3.4 min on 16 vCPUs (Intel Xeon).", "r²SCAN single point with electric field gradients on a coarser k-mesh as a check (6 atoms, 1,280 k-points, spin-polarised): 5.2 min on 4 vCPUs (Intel Xeon).", "r²SCAN single point, 2 runs (6 atoms, 600 k-points, spin-polarised): 2.7 to 8.7 min each on 16 vCPUs (Intel Xeon).", "Together these used 4.3 vCPU-hours."]}}